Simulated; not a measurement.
{"formula": "TbIrGe2", "space_group": "Immm", "property": "Bader charges", "method": {"name": "r²SCAN, with Bader's analysis of the density", "program": "our DFT code", "known_error": "In our tests on ten compounds of lanthanides with 4f in the core, our DFT code's charge on the lanthanide was 0.03 to 0.08 e higher than VASP's, and no other element's differed by more."}, "notes": ["Sites are numbered by element in the order of the structure's list, and are given only where an element's atoms differ by 0.05 e or more.", "A Bader charge is not an oxidation state: in a salt it's usually smaller, and in an alloy it also counts how the atoms share the space.", "Our own script averages the atoms' charges, and gives any maximum of the density on a bond between two like atoms of a non-metal or metalloid to those atoms.", "Electrons between the atoms, as in an electride, count as an atom's unless the density has a maximum there.", "The values leave out spin–orbit coupling.", "The remaining notes are on the crystal's structure and ground state.", "Tb is calculated as trivalent, with its 4f electrons held in the core, so their moment and levels are left out. Its PAW file is pslibrary's, regenerated with an added f projector that was set by agreement with VASP.", "The ground state's values with spin–orbit coupling are our DFT code's without it, plus the changes that VASP finds in r²SCAN, since our DFT code can't add it with our PAW files that hold 4f electrons in the core."], "structure": {"cell": {"a": 4.27, "b": 8.844, "c": 16.072}, "sites": [["Tb", "4g", 0, 0.2397, 0], ["Tb", "4i", 0, 0, 0.206], ["Ir", "8l", 0, 0.2484, 0.3547], ["Ge", "4i", 0, 0, 0.4225], ["Ge", "4j", 0.5, 0, 0.0767], ["Ge", "8l", 0, 0.3458, 0.201]], "relaxed_in": "r²SCAN", "starting_structure": "a measured one from the Crystallography Open Database"}, "values": {"mean_charges_e": {"Tb": 1.64, "Ir": -1.36, "Ge": -0.14}, "charges_of_unlike_sites_e": {"Tb1": 1.7, "Tb2": 1.59, "Ge1": -0.1, "Ge2": -0.56, "Ge3": 0.05}, "mean_basin_volumes_Å3": {"Tb": 16.7, "Ir": 22.7, "Ge": 18.3}}, "ground_state": {"method": "r²SCAN", "program": "our DFT code", "energy_above_hull_meV_per_atom": 0, "magnetic_order_without_4f_moments": "none"}, "run_times": {"this_property": ["Our DFT code, r²SCAN single point with Bader charges (16 atoms, 288 k-points): 26 s on 16 vCPUs (AMD EPYC)."]}}